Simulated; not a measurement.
{"formula": "PbF2", "space_group": "Fm-3m", "property": "the elastic constants, and the bulk, shear and Young's moduli", "method": {"name": "small strains, starting from the crystal as relaxed in PBEsol", "program": "our DFT code", "run_in": "PBEsol", "as_run": ["Our DFT code strained the relaxed crystal, in PBEsol."], "in_general": "The cell is strained slightly along each independent direction, its atoms are relaxed, and the elastic constants are read from the stresses, in the ground state's own method and magnetic order. The moduli are Hill's means for a dense polycrystal at 0 K. They say how a perfect crystal gives at first, and nothing of when it yields or breaks. Our DFT code, VASP or ABINIT gives the forces and stresses, and our own scripts fit the constants to them. Outside our DFT code they also relax the atoms, and they correct VASP's stress for its cutoff."}, "notes": ["Our DFT code strained the relaxed crystal, in PBEsol."], "structure": {"cell": {"a": 5.899}, "sites": [["Pb", "4a", 0, 0, 0], ["F", "8c", 0.25, 0.25, 0.25]], "relaxed_in": "PBEsol", "starting_structure": "a measured one from the Crystallography Open Database"}, "values": {"bulk_modulus_in_GPa": 76, "shear_modulus_in_GPa": 24, "Young's_modulus_in_GPa": 65}, "notes_on_the_results": {"notes": ["Elastic constants in GPa (atoms relaxed under strains of about 1%): C₁₁ = 112, C₁₂ = 58.3, C₄₄ = 22.2.", "A polycrystal, by Hill's mean: bulk modulus 76.4 GPa, shear modulus 24.1 GPa, Young's modulus 65.3 GPa, Poisson's ratio 0.36."]}, "run_times": {"this_calculation": ["Our DFT code, PBEsol relaxation in a fixed cell for the elastic constants, 2 runs (3 atoms, 7×7×7 k-mesh, 3 steps): 4 s each on 4 vCPUs (Intel Xeon)."]}}